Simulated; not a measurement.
{"formula": "CaPd6Ag6", "space_group": "Immm", "property": "relaxed structure and formation energy", "method": {"name": "r²SCAN", "program": "dft", "known_error": "On alloys and other crystals with few anions or none in our tests, it missed measured formation enthalpies by 0.05 eV per atom and volumes by 1.5% on average. Its competing phases and elements may have used any of our builds. Put on one zero, their energies agreed within 0.13 meV per atom in nine of ten, but about one magnetic run in fifty ended in another state."}, "notes": ["A learned potential took the relaxation's first steps, and DFT finished it. No distortion of lower symmetry was looked for, except any that an order of spins or orbitals brings, so the crystal may be unstable against one.", "The hull is built from a list of measured and predicted phases of these elements, in the same method. Most of those were relaxed by a learned potential and then loosely by DFT, which in a few left the potential's cell as it was.", "In our tests the cohesive energies of 22 transition metals missed by 0.4 eV per atom on average, and a compound carries its elements' errors in proportion.", "The states at the Fermi level are averaged over about 0.1 eV.", "A label such as Pd1 counts that element's sites, in the structure's order.", "The formation energy is relative to fcc Ca, fcc Pd (ferromagnetic in r²SCAN, unlike the real metal; the moments lower that metal by about 10 meV per Pd atom) and fcc Ag.", "Our list of phases has no other structure of this formula, so none was compared."], "values": {"formation_energy_eV_per_atom": -0.191, "energy_above_hull_meV_per_atom": 37, "cohesive_energy_eV_per_atom": 3.57, "band_gap_eV": 0.0, "states_at_fermi_level_per_eV_per_atom": 0.35, "unenhanced_sommerfeld_coefficient_mJ_per_K2_per_mol_of_atoms": 0.81, "density_g_per_cm3": 9.65, "volume_Å3_per_atom": 17.54, "magnetic_order": "none", "dimensions_of_bonding": 3, "is_polar": false, "nearest_neighbours_Å": {"Pd–Pd": 2.66, "Pd–Ag": 2.7, "Ag–Ag": 2.75, "Ca–Ag": 3.22}, "neighbours": {"Ca": "8 Ag (2 at 3.22, 2 at 3.25 and 4 at 3.28 Å) and 12 Pd (4 at 3.37 and 8 at 3.53 Å)", "Pd1": "4 Pd at 2.68 Å, 6 Ag (2 at 2.82, 2 at 2.90 and 2 at 2.91 Å) and 2 Ca at 3.37 Å [distorted icosahedron]", "Pd2": "4 Pd (2 at 2.66 and 2 at 2.68 Å), 6 Ag (2 at 2.70, 2 at 2.82 and 2 at 2.83 Å) and 2 Ca at 3.53 Å [icosahedron]", "Ag1": "7 Ag (1 at 2.75, 2 at 2.97 and 4 at 3.31 Å), 6 Pd (4 at 2.83 and 2 at 2.91 Å) and 1 Ca at 3.25 Å", "Ag2": "6 Pd (4 at 2.70 and 2 at 2.82 Å), 4 Ag (2 at 2.97 and 2 at 3.06 Å) and 2 Ca at 3.28 Å [distorted icosahedron]", "Ag3": "6 Pd (4 at 2.82 and 2 at 2.90 Å), 7 Ag (1 at 2.82, 2 at 3.06 and 4 at 3.31 Å) and 1 Ca at 3.22 Å"}, "lowest_mixture_of_other_formulas": [{"formula": "PdAg3", "space_group": "P4/mmm", "share_of_atoms": 0.396, "formation_energy_eV_per_atom": -0.075, "structure_is_by_analogy": true}, {"formula": "CaPd3", "space_group": "R-3m", "share_of_atoms": 0.308, "formation_energy_eV_per_atom": -0.571, "structure_is_by_analogy": true}, {"formula": "Pd4Ag5", "space_group": "C2/m", "share_of_atoms": 0.297, "formation_energy_eV_per_atom": -0.076, "structure_is_from": "Alexandria"}], "energy_above_that_mixture_meV_per_atom": 37}, "structure": {"cell": {"a": 5.317, "b": 9.253, "c": 9.27}, "sites": [["Ca", "2a", 0, 0, 0], ["Pd", "4j", 0.5, 0, 0.2237], ["Pd", "8k", 0.25, 0.25, 0.25], ["Ag", "4g", 0, 0.3512, 0], ["Ag", "4h", 0, 0.2929, 0.5], ["Ag", "4i", 0, 0, 0.3478]], "relaxed_in": "r²SCAN", "before_relaxation": {"source": "a calculated one from the Alexandria database", "space_group": "Immm", "cell": {"a": 5.36, "b": 9.368, "c": 9.376}, "sites": [["Ca", "2a", 0, 0, 0], ["Pd", "4j", 0.5, 0, 0.2254], ["Pd", "8k", 0.25, 0.25, 0.25], ["Ag", "4g", 0, 0.3509, 0], ["Ag", "4h", 0, 0.2959, 0.5], ["Ag", "4i", 0, 0, 0.3473]]}}, "notes_on_the_results": {"notes": ["No lower state came from starting with parallel spins."]}, "run_times": {"relaxation_and_ground_state": ["The learned potential PET-MAD, first guess at the structure, which DFT may not use (13 atoms): 13 s on 4 vCPUs (AMD EPYC).", "r²SCAN single point, 4 runs (13 atoms): from 18 s (45 k-points, spin-polarised) to 44 s (160 k-points, spin-polarised, light settings) on 4 vCPUs (Intel Xeon), summing to 2.0 min.", "r²SCAN single point (13 atoms, 384 k-points): 18 s on 16 vCPUs (Intel Xeon).", "r²SCAN relaxation, 2 runs (13 atoms): 18 s (160 k-points, 5 steps) and 30 s (384 k-points, 4 steps) on 16 vCPUs (Intel Xeon).", "r²SCAN single point with band energies (13 atoms, 180 k-points, bands at 204 k-points): 17 s on 16 vCPUs (Intel Xeon).", "Together these used 31 vCPU-minutes."]}}